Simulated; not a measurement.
{"film": "amorphous Sn–Zn oxide (Sn:Zn = 1:2)", "defect": "an oxygen vacancy", "series": "Oxygen vacancies in amorphous Sn–Zn oxide (Sn:Zn = 1:2), from site to site", "method": "Plane-wave PAW DFT in our DFT code, at the one k-point (¼, ¼, ¼) and at the film's own fixed lattice. r²SCAN found the structures, with the middle of a smooth cutoff at 330 eV in the searches and then at 540 eV. HSE06, DD-PBE0 and HISS are single points at those structures, at 510 eV. DD-PBE0 has 1/ε∞ = 0.269 of exact exchange, by the film's calculated ε∞, and HISS is a double range-separated hybrid. An even number of electrons was relaxed without spin, and then tested for a lower magnetic state in r²SCAN, but in the hybrids only at saddles with a narrow gap. \"HSE06, relaxed\" is no single point, but has each structure converged again in HSE06. At each charge DFT relaxed starting structures about the site, and for a full shell that stayed there a learned potential proposed more. The lowest form at the site was taken, which needn't be the lowest in the cell. Where hops were searched, it then settled, step by step, into any lower minimum that it reaches with its electrons kept, either over less than 0.2 eV or, if that minimum is no hop away, by a way no higher than its lowest hop. Values are for the settled form unless they say otherwise. A vacancy lies at that O site of the perfect film which is left over when all O are matched to those by the least movement, so it can move while trapped electrons stay on some of the same metals. An ionised one often settles at another site, and its main level then includes that move. Annealing, which wasn't done, would let an ionised one find lower sites and the glass close up further about it, and so raise its levels. Where no other start held two electrons, some moved metals or an O by 1 to 3 Å to make room for them, and how fast such a form arises is unknown. A formation energy has the Fermi level at the conduction edge, counts O from ½O₂ and H from ½H₂ at rest, and has Kumagai and Oba's correction for a charge's images. A level (q/q′) is the Fermi level at which those charges tie. Levels are counted from the same method's conduction edge in the perfect cell, with its atoms at rest, so a negative one is in the gap and a positive one in the band. That edge is at Γ, from a 2×2×2 mesh. Electrons that spread over more than a quarter of the atoms are the band's, and give no value. Atoms' shares and charges, lengths and harmonic wavenumbers are r²SCAN's. A free energy adds the ideal gas and three modes for each atom that comes or goes, and no other change in the film's vibrations or edges. To see whether the glass itself had relaxed, each full shell's form was undone, with any missing O put back in the best of up to 25 holes. A form one hop away wasn't, and may include such a gain. It's the end of one of the lowest few hops, and others may end lower. A metal counts as bonded to O and to H within 2.6 and 2.35 Å for Sn and 2.5 and 2.25 Å for Zn. A bond to O is broken or made if it passes that by 0.15 Å on both sides. Coordinates are in Å from the O, the vacant site, the H or the middle of two H.", "film's_making": "The film is modelled by 6 cubic and periodic cells of 154 atoms, with no surface and no hydrogen of their own. They're fully oxidised (Sn at +4, Zn at +2), so no cation dopes them, and they have no carriers. A learned potential cooled each from a melt, at 30 K/ps from 1,900 to 700 K, at no pressure. Its cations began mixed at random, and cells so small can't show whether they would separate. 1 more of this film's cells was dropped for beginning to crystallise. r²SCAN relaxed the cells to zero pressure, though a cube keeps a shear stress, mostly of 1 to 2 GPa, and aged them: it put a vacancy (neutral, and +2) or a proton at each O, or a hydride beside each metal atom, relaxed, undid that and relaxed again, and kept forms that were over 0.04 eV lower with no O–O or metal–metal bond. A wider search can still find lower ones. A sputtered or ALD film isn't made so, and its structure may differ.", "known_errors": "A random sample of defects was repeated, across some tens of amorphous oxides of In or Sn with various other cations. At the same structures, 34 r²SCAN levels differed in VASP by 0.03 eV, and 70 formation energies by 0.05 (root mean squares; 2 and 4% of the gap). From each method's conduction edge, 136 levels lay on average 0.53 eV higher in r²SCAN than in the RPA with G₀W₀'s edge, and 0.38 higher in HSE06 (20 and 14% of G₀W₀'s gap). DD-PBE0's and HISS's differed from the RPA's by 2 and 4% of it (root mean squares), though their gaps are 19 and 23% wider. None of those was a one-electron level, or that of a hydroxyl's own search. The following tests are of the same methods in amorphous In–Ga–Zn oxides, and not in this film. At 34 sites r²SCAN's search was repeated with twice the effort and another seed. Of their 60 forms, 49 kept their energy within 0.05 eV. Seven came out lower, by up to 0.4 eV (about 30% of r²SCAN's gap), and four higher, by up to 0.75. Forms in five compositions were relaxed again in cells eight times as large, in r²SCAN at the lower cutoff and with no new search. Some bare vacancies then gave their electrons to the band, and fell by 0.4 to 1.5 eV (30% of r²SCAN's gap or more), so the small cell can hold forms that a film wouldn't. They were all three neutral ones whose filled level lay within 0.3 eV of the conduction edge, three of 13 from there to 0.7, and seven of nine at +1 within 0.6, but none of 13 deeper forms. With electrons kept at the defect, 39 levels moved by 0.05 eV (root mean square; 4% of that gap), and 81 formation energies by 0.06, but 20 others, in which more than five atoms move over 0.5 Å, by 0.18 (15%). Where the ionised vacancy barely stays at its site, how far it settles depends on the search. ", "lab_check": "Nothing that this method gives for defects in this film has been checked against measurements. Against six measured amorphous oxides with Sn or Mg, HSE06's gaps were on average 31% too narrow, and HISS's and DD-PBE0's 12 and 15% off (root mean squares). What follows is of the same method in oxides of In, Ga and Zn alone. We found no measured thermodynamic level or formation energy of this defect in an amorphous film, so those and their trends with composition are unchecked. In crystalline ZnO, each method makes the vacancy deep, with no stable +1 charge, as is observed. Its filled level's depth there was 32% (1.0 eV) less than its absorption peak's energy in HSE06, which misses our bar of 0.8 eV, and 9 to 11% less in DD-PBE0 and HISS. With no bar set, 53 neutral vacancies' filled levels in amorphous InGaZnO₄ were compared with the mean optical depths of states in two sorts of transistor, which were put down to vacancies only by comparison with DFT. On average HSE06's were 17 and 31% too shallow, DD-PBE0's 36 and 13% too deep, and HISS's within 15%. HSE06's gap of amorphous InGaZnO₄ is 21% under measured ones, and DD-PBE0's and HISS's are 8 to 9% over.", "cell": {"atoms": "Sn22 Zn44 O88", "side_Å": 12.36, "film's_density_g/cm³": 5.98}, "site": "cell 1, site 117 (Sn2Zn2), an O that was chosen at random, apart from its cell's others", "that_O_in_the_perfect_film": {"its_metals_(and_how_many_O_each_has)": "Sn at 1.98 Å (6 O), Zn at 2.01 Å (5 O), Sn at 2.10 Å (6 O), Zn at 2.13 Å (5 O)", "Bader_charge_e": -1.3, "electron's_potential_energy_over_the_mean_at_O_eV": -0.04, "atoms_within_3.5_Å_xyz": "O 0.00 0.00 0.00; Sn 1.35 0.72 -1.26; Zn -1.46 -1.33 -0.35; Sn 1.05 -1.49 1.06; Zn -0.59 1.94 0.64; O -0.94 -1.67 1.69; O 1.47 2.10 0.37; O 0.33 -2.62 -0.55; O 2.74 -0.73 0.30; O -1.22 1.20 2.30; O -2.00 -0.61 -2.02; O 0.15 1.68 -2.49; O 1.67 -0.89 -2.38; O -2.18 2.08 -0.64; O 1.21 -0.50 2.82; Sn -0.77 -0.43 3.37"}, "cell's_gap_eV": {"r²SCAN": 1.38, "HSE06": 2.49, "DD-PBE0": 3.38, "HISS": 3.44, "HSE06, relaxed": 2.54}, "calculated_static_permittivity_in_the_correction": 14.5, "charges": [{"charge": "+2", "starting_structures": "28, of which 5 went to another place or bonding", "film's_change": {"furthest_move": "O by 1.34 Å", "move_over_0.5_Å": "9 O, 7 Zn and 2 Sn", "bonds_broken": "2 Sn–O and 10 Zn–O", "bonds_made": "3 Sn–O and 10 Zn–O"}, "atoms_within_3.5_Å_xyz": "O 0.99 0.85 0.39; O 0.51 -1.67 -0.72; Sn 1.18 0.16 -1.51; Sn 1.16 -1.25 1.20; Zn -0.56 1.95 0.66; O -0.86 -1.43 1.59; Zn -1.43 -1.80 -0.64; O -0.08 1.45 -2.40; O -2.08 -0.57 -1.93; O -1.16 1.34 2.36; O 2.88 -0.82 0.24; O -2.14 2.15 -0.51; O 1.23 -0.39 3.01; Zn 3.11 1.25 0.42; Sn -0.81 -0.32 3.37", "formation_energy_eV": {"r²SCAN": 2.16, "HSE06": 2.21, "DD-PBE0": 2.98, "HISS": 2.95, "HSE06, relaxed": 2.27}, "of_which_the_images'_correction_in_r²SCAN_eV": 0.35}, {"charge": "+1", "starting_structures": "5, of which 2 gave electrons to the conduction band", "trapped_electrons": {"of_the_highest_filled_level": "Sn with 5 O has 26% (and gains 0.55 e)"}, "film's_change": {"furthest_move": "Zn by 0.62 Å", "move_over_0.5_Å": "3 Zn", "bonds_broken": "3 Zn–O", "bonds_made": "4 Zn–O"}, "trapped_electrons'_Kohn–Sham_level_eV": {"r²SCAN": -0.66, "HSE06": -1.28, "DD-PBE0": -2.1, "HISS": -1.93, "HSE06, relaxed": -1.29}, "formation_energy_eV": {"r²SCAN": 3.26, "HSE06": 3.3, "DD-PBE0": 3.74, "HISS": 4.07, "HSE06, relaxed": 3.35}, "of_which_the_images'_correction_in_r²SCAN_eV": 0.1}, {"charge": "0", "starting_structures": "38, of which 7 gave electrons to the conduction band", "trapped_electrons": {"of_the_highest_filled_level": "Sn with 4 O has 25% (and gains 0.93 e), Sn with 5 O has 6% (and gains 0.21 e)", "closest_of_those_metals": "Sn–Sn at 2.92 Å, against 3.21 in the perfect film"}, "film's_change": {"furthest_move": "Zn by 0.64 Å", "move_over_0.5_Å": "5 Zn and 1 O", "bonds_broken": "6 Zn–O", "bonds_made": "2 Sn–O and 7 Zn–O"}, "atoms_within_3.5_Å_xyz": "Sn 0.94 0.53 -1.15; Sn 1.10 -1.46 0.98; O -0.91 -1.52 1.50; Zn -1.41 -1.80 -0.62; Zn -0.59 2.28 0.80; O 1.35 2.16 0.49; O 0.44 -2.57 -0.63; O -2.03 -0.58 -1.92; O -1.24 1.27 2.26; O -0.18 1.67 -2.40; O 2.88 -0.81 0.34; O 1.21 -0.40 2.73; O -2.15 2.15 -0.49; O 1.25 -0.86 -2.70; Sn -0.76 -0.36 3.27", "trapped_electrons'_Kohn–Sham_level_eV": {"r²SCAN": -0.72, "HSE06": -1.36, "DD-PBE0": -2.17, "HISS": -1.95, "HSE06, relaxed": -1.42}, "formation_energy_eV": {"r²SCAN": 2.97, "HSE06": 2.7, "DD-PBE0": 2.74, "HISS": 3.02, "HSE06, relaxed": 2.7}}], "level_(+2/0)_from_the_conduction_edge_eV": {"r²SCAN": 0.41, "HSE06": 0.24, "DD-PBE0": -0.12, "HISS": 0.04, "HSE06, relaxed": 0.22}, "stable_charge_at_the_conduction_edge,_before_any_hop": {"r²SCAN": "+2", "HSE06": "+2", "DD-PBE0": "0", "HISS": "+2", "HSE06, relaxed": "+2"}, "those_methods_agree_on_it": false, "levels_with_every_charge_at_the_chosen_site_eV": {"(+2/+1)": {"r²SCAN": 1.1, "HSE06": 1.09, "DD-PBE0": 0.76, "HISS": 1.12, "HSE06, relaxed": 1.08}, "(+1/0)": {"r²SCAN": -0.29, "HSE06": -0.6, "DD-PBE0": -0.99, "HISS": -1.04, "HSE06, relaxed": -0.64}}, "correlation_energy_U_there,_the_second_electron's_level_less_the_first's_eV": {"r²SCAN": -1.39, "HSE06": -1.7, "DD-PBE0": -1.76, "HISS": -2.16, "HSE06, relaxed": -1.72}, "notes": ["At charge +2, the film doesn't go back once the defect is undone, but in r²SCAN stays 0.15 eV over where it began.", "At charge 0, the film doesn't go back once the defect is undone, but in r²SCAN stays 0.06 eV over where it began."], "note_on_the_runs": "A run of rough relaxations has up to four, with the time of all and the steps of the longest.", "run_times": ["rough r²SCAN relaxations of a search, in our DFT code, 45 runs (153 to 154 atoms): 64 to 1,632 s each on 4 vCPUs (AMD EPYC, Intel Xeon).", "relaxations with a learned potential, and not DFT, 2 runs (153 atoms): 6 to 8 s each on one shared H100.", "r²SCAN relaxation and single point, in our DFT code, 6 runs (153 to 154 atoms): 152 to 953 s each on 8 vCPUs (AMD EPYC, Intel Xeon).", "single points in HSE06, DD-PBE0, HISS, with the search for lower states, in our DFT code, 4 runs (153 to 154 atoms): 39 to 148 s each on one H100.", "HSE06 relaxation and single point, in our DFT code, 4 runs (153 to 154 atoms): 20 to 55 s each on one H100.", "the molecule O₂ in each method, in our DFT code (2 atoms): 188 s on 8 vCPUs (Intel Xeon).", "r²SCAN force constants by finite differences, in our DFT code (154 atoms): 153 s on 8 vCPUs (AMD EPYC).", "single points in r²SCAN, HSE06, DD-PBE0, HISS, with the search for lower states, in our DFT code (154 atoms): 136 s on one H100.", "single points in HSE06, with the search for lower states, in our DFT code (154 atoms): 33 s on one H100."]}